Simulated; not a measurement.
{"material": "amorphous SiO₂/largely crystalline HfO₂ with an oxide layer of 50% B and 50% La", "family": "dipole layers between amorphous silica and largely crystalline hafnia", "design": {"dopant": "B", "codopant": "La", "share": 50}, "added_cations_1e14_per_cm2": {"B": 3.63, "La": 3.63}, "method": "Learned potentials made this structure. NEP89 quenched the two films, and PET-MAD relaxed them, and then, with every mass set to 25 u, melted the middle of the stack at 5000 K, held it at 3200 K for 4.5 ps, cooled it to 1400 K in 9 ps and then to 100 K, and relaxed it. r²SCAN at 500 eV (PAW, Γ point, dipole correction) then relaxed it for up to 12 steps, towards 0.12 eV/Å. Atoms tagged 0 stayed where the potentials put them, and those tagged 2 moved as one body. The undoped stacks' and crystalline oxides' values were calculated beforehand in the DFT code, with the same PAW files. A threshold shift is the vacuum step of a blank, which is the same stack with a layer of HfO₂, less this stack's.", "check_against_measurements": "This method missed its check: for six elements, differences between mean shifts were 0.32 V off, where 0.25 was allowed and predicting no change gives 0.44. That supports a large change's direction, and not its size. The other quantities are unchecked.", "limits": "There is no silicon channel, gate metal or fixed charge, and the layer was put at the interface by hand. The potentials have no explicit long-range electrostatics. PET-MAD's energies favour large dipoles more than r²SCAN's do, so it probably exaggerates differences between layers. The slab's free faces can set its gap. The melt's height is fixed by an assumed volume for each oxide, which the added thickness mostly repeats.", "note": "This is one small glass. Its step scatters from glass to glass by 0.6 to 1.2 V, depending on the layer, so only the mean of many is a prediction. A state's shares are as the DFT code divides it among the atoms, and another division would give other shares.", "zero_of_the_shifts": "The blank only adds HfO₂ to HfO₂, which should shift nothing, yet its vacuum step lies 0.26 ± 0.05 V from that of the stack with no layer, for an unknown cause. So the zero of these shifts is unsure by about that much, and those from the blank were mostly more negative than the measured ones.", "threshold_shift_of_all_cells_V": {"mean": -0.439, "standard_error": 0.071, "cells": 127, "mean_from_the_stack_with_no_layer": -0.179}, "r2SCAN": {"vacuum_step_hafnia_less_silica_eV": -1.128, "slab_gap_eV": 4.345, "highest_filled_state_shares": {"Si": 0.0, "O": 0.94, "Hf": 0.05, "La": 0.01, "B": 0.0}, "lowest_empty_state_shares": {"Si": 0.0, "O": 0.39, "Hf": 0.61, "La": 0.0, "B": 0.0}, "threshold_shift_V": -0.713, "largest_force_left_eV_per_angstrom": 0.09, "dopants": {"B": {"effective_coordination_number": 2.93, "oxygen_bond_angstrom": 1.373, "share_of_its_oxygens_on_Si": 0.42, "share_of_its_oxygens_on_Hf": 0.5}, "La": {"effective_coordination_number": 4.93, "oxygen_bond_angstrom": 2.41, "share_of_its_oxygens_on_Si": 0.36, "share_of_its_oxygens_on_Hf": 0.68}}, "Si_O_Si_bridges": 43, "oxygens_on_one_Si": 11, "O_O_bonds": 0}, "structure_from_the_learned_potentials": {"cell_angstrom": [10.5, 10.5, 29.0], "elements": "Si O O O O Si Si O O O Si O Si O O Si Si O Si Si O O O O O O O Si O O Si O O O O O O O Si O Si Si O O Si O Si O O O O Si O O O O Si O O O Si O O Si O O Si O O Si Si Si O O O O Hf O O Hf Hf O O O O O Hf O O O O O Hf O O O Hf O O O O O O Hf O O Hf Hf Hf O O O O O Hf O O Hf Hf Hf O O Hf O O Hf O O O O Hf Hf O O Hf O Hf O Hf Hf O Hf Hf O O O La O B O O B O O O O La La O O B La B O", "tags": "11111010010010001101010101001101001111001001101010010010000111100101101111211121121112111212112221221111212212122111111222222121212211222212222211111111111111111111", "positions_angstrom": [[9.893, 2.362, 12.049], [6.49, 9.401, 12.039], [3.621, 8.03, 14.641], [8.924, 9.938, 12.453], [4.444, 3.694, 11.721], [1.683, 9.349, 5.902], [9.114, 6.957, 9.588], [3.358, 4.165, 8.498], [4.925, 0.256, 5.66], [8.406, 8.216, 10.359], [9.61, 0.079, 6.087], [5.833, 0.377, 8.127], [4.806, 2.367, 10.846], [0.012, 7.313, 8.779], [5.95, 8.423, 5.33], [5.747, 9.278, 8.397], [7.696, 1.868, 9.891], [7.464, 3.827, 16.216], [7.364, 8.308, 6.175], [5.622, 0.057, 12.8], [2.105, 6.207, 7.746], [0.881, 6.48, 12.286], [8.967, 1.576, 5.909], [0.348, 1.188, 11.5], [4.511, 8.769, 7.451], [5.397, 8.584, 9.82], [7.072, 8.589, 7.758], [4.584, 9.181, 5.857], [7.756, 0.281, 10.201], [2.979, 3.348, 14.006], [1.116, 0.447, 8.207], [6.26, 2.639, 10.114], [8.209, 4.13, 6.599], [3.106, 8.949, 5.179], [9.434, 2.028, 13.556], [4.367, 5.573, 13.63], [4.32, 7.694, 12.144], [2.378, 10.356, 12.395], [8.014, 2.541, 6.831], [8.266, 6.064, 8.499], [7.938, 9.524, 11.266], [0.682, 6.831, 7.374], [0.907, 7.991, 6.296], [2.258, 10.178, 15.156], [4.95, 7.225, 10.678], [1.533, 2.036, 8.192], [2.85, 9.4, 13.754], [8.243, 2.182, 8.403], [1.47, 5.09, 10.096], [2.145, 10.183, 7.214], [6.48, 2.259, 6.423], [1.192, 10.284, 11.288], [10.131, 0.107, 7.644], [10.202, 5.732, 6.718], [6.685, 0.88, 13.729], [7.892, 6.78, 6.005], [8.597, 5.654, 6.949], [3.987, 2.076, 7.232], [8.492, 9.428, 5.767], [9.433, 5.806, 10.754], [4.285, 3.965, 13.365], [3.766, 6.449, 9.825], [8.604, 2.648, 11.045], [5.31, 1.259, 6.864], [0.48, 10.253, 5.208], [3.612, 2.004, 9.837], [3.064, 2.584, 8.43], [1.431, 10.366, 9.682], [6.187, 6.259, 11.049], [2.675, 5.5, 9.065], [4.612, 7.169, 13.69], [0.413, 5.297, 11.301], [3.529, 2.458, 19.318], [5.401, 0.183, 18.006], [1.957, 9.311, 22.007], [5.787, 3.466, 13.828], [7.219, 9.699, 17.923], [3.717, 0.093, 20.248], [8.956, 9.311, 22.006], [5.291, 1.329, 19.636], [2.018, 6.448, 19.651], [3.708, 8.985, 23.82], [1.72, 5.327, 18.057], [10.46, 0.13, 15.177], [9.125, 0.27, 18.096], [1.953, 1.338, 21.806], [0.122, 4.019, 18.092], [8.754, 8.32, 18.437], [3.711, 5.403, 20.195], [5.456, 4.059, 22.006], [7.247, 0.468, 19.986], [8.957, 4.063, 22.009], [5.306, 6.761, 19.59], [8.717, 3.128, 18.741], [3.706, 1.292, 23.76], [0.205, 6.544, 23.77], [3.708, 10.424, 22.289], [1.54, 8.336, 13.542], [7.207, 6.543, 23.765], [1.958, 4.062, 22.004], [0.179, 0.06, 20.179], [7.254, 5.651, 20.05], [6.011, 3.016, 18.815], [7.239, 4.454, 18.253], [0.209, 3.733, 23.819], [6.189, 8.604, 16.389], [5.456, 7.838, 23.396], [0.206, 10.426, 22.29], [8.574, 0.054, 14.377], [7.205, 3.733, 23.821], [0.158, 5.336, 20.147], [0.206, 8.986, 23.819], [8.954, 1.339, 21.809], [0.475, 2.547, 19.522], [6.352, 2.226, 15.415], [8.46, 4.758, 14.253], [0.487, 7.823, 19.546], [9.132, 1.462, 19.698], [9.138, 6.715, 19.63], [8.956, 7.839, 23.396], [8.958, 6.59, 21.812], [3.708, 6.542, 23.768], [5.456, 2.587, 23.395], [5.454, 1.338, 21.809], [0.206, 1.292, 23.762], [2.03, 1.216, 19.667], [7.205, 8.984, 23.82], [4.675, 2.331, 16.234], [5.454, 6.586, 21.812], [0.63, 8.726, 11.399], [8.957, 2.587, 23.395], [1.956, 7.84, 23.399], [9.056, 5.548, 18.038], [5.568, 5.627, 17.958], [0.207, 5.178, 22.296], [5.458, 9.309, 22.003], [3.707, 5.176, 22.294], [7.207, 1.292, 23.766], [0.1, 9.378, 18.34], [7.207, 5.175, 22.294], [1.955, 6.59, 21.815], [1.957, 2.588, 23.391], [7.208, 10.426, 22.292], [3.706, 3.734, 23.819], [4.426, 10.069, 13.743], [3.496, 7.631, 18.861], [3.783, 9.203, 17.131], [1.906, 10.426, 18.16], [6.756, 8.232, 15.193], [7.978, 8.734, 14.864], [0.147, 3.851, 12.039], [8.655, 4.217, 15.464], [0.782, 8.807, 16.502], [7.537, 0.72, 16.095], [1.547, 2.905, 17.075], [6.244, 8.386, 19.144], [3.749, 3.93, 17.623], [1.12, 2.423, 14.964], [6.13, 7.374, 14.269], [5.011, 1.059, 11.718], [0.954, 9.787, 15.598], [7.302, 4.79, 12.318], [0.998, 7.858, 12.408], [9.862, 3.887, 16.041]]}, "structure_after_r2SCAN": {"cell_angstrom": [10.5, 10.5, 29.0], "elements": "Si O O O O Si Si O O O Si O Si O O Si Si O Si Si O O O O O O O Si O O Si O O O O O O O Si O Si Si O O Si O Si O O O O Si O O O O Si O O O Si O O Si O O Si O O Si Si Si O O O O Hf O O Hf Hf O O O O O Hf O O O O O Hf O O O Hf O O O O O O Hf O O Hf Hf Hf O O O O O Hf O O Hf Hf Hf O O Hf O O Hf O O O O Hf Hf O O Hf O Hf O Hf Hf O Hf Hf O O O La O B O O B O O O O La La O O B La B O", "tags": "11111010010010001101010101001101001111001001101010010010000111100101101111211121121112111212112221221111212212122111111222222121212211222212222211111111111111111111", "positions_angstrom": [[10.018, 2.272, 12.034], [6.67, 9.272, 11.964], [3.963, 7.909, 14.592], [9.127, 10.012, 12.143], [4.396, 3.505, 11.707], [1.683, 9.349, 5.902], [9.151, 6.895, 9.573], [3.358, 4.165, 8.498], [4.925, 0.256, 5.66], [8.456, 8.149, 10.298], [9.61, 0.079, 6.087], [5.833, 0.377, 8.127], [4.866, 2.255, 10.793], [0.012, 7.313, 8.779], [5.95, 8.423, 5.33], [5.747, 9.278, 8.397], [7.738, 1.814, 9.878], [7.907, 3.642, 15.883], [7.364, 8.308, 6.175], [5.822, -0.029, 12.66], [2.105, 6.207, 7.746], [0.968, 6.38, 12.266], [8.967, 1.576, 5.909], [0.657, 1.172, 11.674], [4.511, 8.769, 7.451], [5.383, 8.599, 9.81], [7.072, 8.589, 7.758], [4.584, 9.181, 5.857], [7.72, 0.2, 10.038], [3.281, 3.302, 14.164], [1.116, 0.447, 8.207], [6.322, 2.596, 10.118], [8.209, 4.13, 6.599], [3.106, 8.949, 5.179], [9.552, 1.947, 13.546], [4.566, 5.472, 13.459], [4.411, 7.675, 12.099], [2.653, 10.192, 12.249], [8.014, 2.541, 6.831], [8.266, 6.064, 8.499], [8.04, 9.496, 11.104], [0.682, 6.831, 7.374], [0.907, 7.991, 6.296], [2.533, 10.03, 14.961], [4.98, 7.209, 10.605], [1.533, 2.036, 8.192], [3.161, 9.257, 13.59], [8.243, 2.182, 8.403], [1.465, 5.051, 10.05], [2.145, 10.183, 7.214], [6.48, 2.259, 6.423], [1.341, 10.21, 11.289], [10.131, 0.107, 7.644], [10.202, 5.732, 6.718], [6.936, 0.824, 13.474], [7.892, 6.78, 6.005], [8.597, 5.654, 6.949], [3.987, 2.076, 7.232], [8.492, 9.428, 5.767], [9.472, 5.758, 10.751], [4.498, 3.851, 13.308], [3.746, 6.457, 9.821], [8.758, 2.442, 11.0], [5.31, 1.259, 6.864], [0.48, 10.253, 5.208], [3.652, 1.939, 9.788], [3.064, 2.584, 8.43], [1.387, 10.341, 9.673], [6.218, 6.247, 10.917], [2.675, 5.5, 9.065], [4.836, 7.046, 13.562], [0.452, 5.223, 11.287], [3.924, 2.339, 18.982], [5.799, 0.058, 17.614], [2.326, 9.122, 21.565], [6.056, 3.437, 13.654], [7.594, 9.559, 17.571], [4.051, -0.063, 19.781], [9.324, 9.122, 21.563], [5.641, 1.183, 19.237], [2.386, 6.263, 19.222], [4.076, 8.796, 23.377], [2.092, 5.126, 17.636], [10.745, -0.153, 14.799], [9.523, 0.12, 17.672], [2.321, 1.15, 21.363], [0.479, 3.845, 17.836], [9.086, 8.18, 18.121], [4.075, 5.208, 19.748], [5.825, 3.87, 21.563], [7.615, 0.269, 19.566], [9.326, 3.874, 21.566], [5.66, 6.575, 19.167], [9.069, 2.97, 18.385], [4.074, 1.103, 23.317], [0.574, 6.355, 23.328], [4.076, 10.235, 21.847], [1.908, 8.139, 13.435], [7.575, 6.354, 23.323], [2.326, 3.874, 21.562], [0.55, -0.114, 19.756], [7.609, 5.488, 19.635], [6.386, 2.847, 18.381], [7.602, 4.3, 17.875], [0.577, 3.544, 23.376], [6.586, 8.415, 16.032], [5.824, 7.65, 22.953], [0.574, 10.237, 21.848], [8.851, -0.095, 14.113], [7.573, 3.544, 23.378], [0.522, 5.138, 19.71], [0.574, 8.798, 23.376], [9.322, 1.15, 21.366], [0.772, 2.407, 19.315], [6.73, 2.086, 15.148], [8.931, 4.84, 14.114], [0.847, 7.621, 19.153], [9.491, 1.285, 19.294], [9.5, 6.549, 19.223], [9.324, 7.65, 22.954], [9.326, 6.401, 21.369], [4.076, 6.354, 23.325], [5.824, 2.398, 22.953], [5.822, 1.149, 21.367], [0.574, 1.104, 23.32], [2.372, 1.132, 19.187], [7.573, 8.795, 23.378], [5.06, 2.121, 15.94], [5.822, 6.397, 21.37], [0.774, 8.648, 11.425], [9.325, 2.399, 22.952], [2.324, 7.651, 22.957], [9.413, 5.394, 17.639], [5.932, 5.457, 17.521], [0.575, 4.989, 21.854], [5.826, 9.12, 21.561], [4.076, 4.988, 21.852], [7.575, 1.103, 23.324], [0.456, 9.199, 17.987], [7.575, 4.986, 21.851], [2.323, 6.401, 21.372], [2.325, 2.399, 22.949], [7.576, 10.237, 21.85], [4.074, 3.545, 23.377], [4.693, 9.97, 13.669], [3.843, 7.432, 18.459], [4.175, 9.096, 16.865], [2.23, 10.255, 17.748], [7.12, 8.033, 14.848], [8.312, 8.512, 14.415], [0.227, 3.772, 11.99], [9.112, 4.103, 15.215], [1.039, 8.544, 16.163], [7.839, 0.488, 15.805], [1.889, 2.539, 16.985], [6.526, 8.225, 18.721], [4.101, 3.788, 17.24], [1.421, 2.131, 14.834], [6.436, 7.125, 13.966], [5.11, 0.891, 11.571], [1.236, 9.532, 15.287], [7.442, 5.114, 12.458], [1.206, 7.737, 12.361], [10.303, 3.689, 15.777]]}, "run_times": ["melt and quench of 2 cells with the learned potential PET-MAD, 64 runs (164 atoms): 2,577 to 6,967 s each on 4 vCPUs (AMD EPYC, Intel Xeon).", "r²SCAN relaxation, 128 runs (164 atoms): 108 to 1,309 s each on 16 vCPUs (AMD EPYC, Intel Xeon).", "HSE06 single point, 4 runs (164 atoms): 462 to 639 s each on 16 vCPUs (AMD EPYC)."]}